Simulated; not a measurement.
{"material": "amorphous SiO₂/largely crystalline HfO₂ with an oxide layer of 75% Sn and 25% W", "family": "dipole layers between amorphous silica and largely crystalline hafnia", "design": {"dopant": "Sn", "codopant": "W", "share": 25}, "added_cations_1e14_per_cm2": {"Sn": 5.44, "W": 1.81}, "method": "Learned potentials made this structure. NEP89 quenched the two films, and PET-MAD relaxed them, and then, with every mass set to 25 u, melted the middle of the stack at 5000 K, held it at 3200 K for 4.5 ps, cooled it to 1400 K in 9 ps and then to 100 K, and relaxed it. r²SCAN at 500 eV (PAW, Γ point, dipole correction) then relaxed it for up to 12 steps, towards 0.12 eV/Å. Atoms tagged 0 stayed where the potentials put them, and those tagged 2 moved as one body. The undoped stacks' and crystalline oxides' values were calculated beforehand in the DFT code, with the same PAW files. A threshold shift is the vacuum step of a blank, which is the same stack with a layer of HfO₂, less this stack's.", "check_against_measurements": "This method missed its check: for six elements, differences between mean shifts were 0.32 V off, where 0.25 was allowed and predicting no change gives 0.44. That supports a large change's direction, and not its size. The other quantities are unchecked. No measured shift was compared for Sn. No measured shift was compared for W.", "limits": "There is no silicon channel, gate metal or fixed charge, and the layer was put at the interface by hand. The potentials have no explicit long-range electrostatics. PET-MAD's energies favour large dipoles more than r²SCAN's do, so it probably exaggerates differences between layers. The slab's free faces can set its gap. The melt's height is fixed by an assumed volume for each oxide, which the added thickness mostly repeats.", "note": "This is one small glass. Its step scatters from glass to glass by 0.6 to 1.2 V, depending on the layer, so only the mean of many is a prediction. A state's shares are as the DFT code divides it among the atoms, and another division would give other shares.", "zero_of_the_shifts": "The blank only adds HfO₂ to HfO₂, which should shift nothing, yet its vacuum step lies 0.26 ± 0.05 V from that of the stack with no layer, for an unknown cause. So the zero of these shifts is unsure by about that much, and those from the blank were mostly more negative than the measured ones. This layer's mean shift is negative from the blank and positive from the stack with no layer, so the calculation doesn't show which way it moves a threshold.", "threshold_shift_of_all_cells_V": {"mean": -0.111, "standard_error": 0.076, "cells": 116, "mean_from_the_stack_with_no_layer": 0.153}, "r2SCAN": {"vacuum_step_hafnia_less_silica_eV": -0.995, "slab_gap_eV": 2.74, "highest_filled_state_shares": {"O": 0.96, "Si": 0.0, "Hf": 0.03, "W": 0.0, "Sn": 0.01}, "lowest_empty_state_shares": {"O": 0.6, "Si": 0.01, "Hf": 0.03, "W": 0.04, "Sn": 0.33}, "threshold_shift_V": -0.499, "largest_force_left_eV_per_angstrom": 0.114, "dopants": {"Sn": {"effective_coordination_number": 4.72, "oxygen_bond_angstrom": 2.018, "share_of_its_oxygens_on_Si": 0.1, "share_of_its_oxygens_on_Hf": 0.5}, "W": {"effective_coordination_number": 3.86, "oxygen_bond_angstrom": 1.782, "share_of_its_oxygens_on_Si": 0.0, "share_of_its_oxygens_on_Hf": 0.14}}, "Si_O_Si_bridges": 47, "oxygens_on_one_Si": 2, "O_O_bonds": 0}, "HSE06_on_that_structure": {"vacuum_step_hafnia_less_silica_eV": -1.057, "slab_gap_eV": 3.807}, "structure_from_the_learned_potentials": {"cell_angstrom": [10.5, 10.5, 30.0], "elements": "O Si Si O O Si Si O O Si O O Si O O O O O Si O O O O O O O O O Si O O Si O O O Si Si O O O Si O O O Si O O Si O O Si Si Si O Si O O O O Si O O Si Si Si O Si Si O O O O Hf Hf O Hf Hf O O O Hf Hf O O O O O O O O O O Hf O O O Hf Hf Hf O O O O O O Hf O Hf O O O O O O O O O Hf Hf Hf O O O Hf O O O Hf O O Hf Hf Hf O O Hf O O Hf O O Hf O Hf O O O O W O Sn O O O O O O Sn O Sn Sn O O W O O Sn O O Sn", "tags": "10001011111010010011000010101010111011110000100001011100011010100010011012111211221212221212222112122111222112121122222121111112121121222211112211111111111111111111111111", "positions_angstrom": [[10.228, 0.06, 10.087], [2.773, 7.508, 6.211], [5.548, 6.995, 7.015], [3.584, 1.217, 7.956], [2.546, 1.979, 10.162], [3.217, 6.475, 8.721], [10.386, 4.962, 10.709], [2.61, 2.701, 12.624], [4.062, 10.286, 10.151], [4.431, 9.998, 11.714], [8.248, 2.538, 9.326], [2.497, 7.604, 7.81], [2.105, 1.189, 13.074], [8.548, 8.969, 6.053], [0.393, 4.509, 6.789], [10.332, 8.908, 12.233], [6.854, 7.806, 7.527], [10.115, 5.268, 9.152], [3.84, 1.242, 9.513], [4.513, 8.406, 11.868], [9.142, 8.653, 8.623], [6.147, 5.694, 6.253], [2.276, 0.732, 5.823], [8.913, 0.657, 7.59], [1.302, 4.222, 10.927], [10.33, 0.14, 5.446], [0.654, 0.915, 12.363], [8.212, 4.478, 7.497], [10.078, 10.413, 11.703], [4.796, 1.503, 5.673], [9.157, 4.077, 11.273], [2.027, 4.667, 6.743], [3.145, 6.692, 10.298], [8.586, 0.187, 12.203], [5.176, 2.098, 9.872], [0.05, 9.358, 9.043], [5.294, 3.716, 9.705], [3.266, 0.15, 12.619], [5.883, 0.066, 12.127], [2.037, 7.637, 12.337], [6.69, 4.342, 6.954], [7.545, 0.778, 5.329], [4.416, 7.71, 6.058], [2.776, 3.269, 6.333], [7.229, 0.661, 11.49], [5.593, 3.934, 8.096], [2.401, 5.958, 5.775], [9.656, 5.201, 7.605], [9.346, 6.672, 6.994], [7.264, 2.26, 11.74], [8.824, 0.057, 6.058], [2.615, 3.313, 11.09], [0.674, 7.761, 11.487], [0.876, 8.271, 9.944], [1.202, 10.078, 6.151], [2.55, 5.073, 8.231], [4.798, 6.534, 8.375], [10.394, 6.355, 11.51], [3.933, 4.149, 10.526], [6.364, 1.635, 6.086], [6.609, 4.344, 10.42], [6.475, 1.238, 7.669], [7.857, 3.334, 10.702], [3.366, 1.736, 6.44], [7.773, 1.135, 8.652], [0.888, 9.844, 7.741], [3.488, 7.161, 11.809], [8.456, 7.984, 7.319], [6.737, 3.186, 5.841], [9.904, 2.134, 15.047], [7.341, 0.213, 9.914], [1.851, 8.677, 5.557], [4.65, 3.132, 20.573], [4.644, 2.155, 24.245], [8.696, 9.973, 14.921], [8.133, 3.112, 20.562], [1.126, 8.385, 20.56], [2.893, 1.007, 24.669], [6.375, 2.009, 20.852], [8.114, 6.925, 18.976], [2.891, 10.073, 23.141], [6.396, 10.071, 23.14], [1.159, 4.619, 19.106], [4.644, 3.408, 22.663], [6.945, 6.256, 14.385], [6.396, 8.698, 24.61], [9.894, 8.697, 24.621], [8.155, 8.66, 22.658], [1.268, 7.144, 18.634], [2.892, 6.259, 24.67], [6.504, 9.775, 21.008], [4.644, 0.684, 22.854], [9.891, 4.817, 23.146], [8.143, 5.936, 22.85], [6.395, 1.006, 24.668], [2.87, 9.81, 20.95], [8.155, 8.315, 20.492], [4.643, 7.406, 24.242], [2.896, 5.734, 19.303], [1.136, 8.66, 22.658], [8.146, 3.41, 22.661], [9.914, 9.781, 20.931], [6.358, 7.23, 20.724], [4.665, 1.675, 19.035], [1.143, 0.687, 22.852], [2.89, 4.819, 23.148], [4.642, 5.933, 22.855], [1.152, 3.15, 20.54], [8.089, 4.453, 19.07], [6.395, 3.448, 24.616], [9.915, 2.037, 20.777], [8.146, 0.687, 22.85], [0.688, 8.786, 15.599], [2.858, 4.546, 21.027], [1.142, 3.408, 22.666], [2.889, 8.699, 24.61], [6.394, 6.258, 24.668], [8.146, 2.154, 24.243], [6.394, 4.82, 23.145], [6.377, 5.704, 19.218], [4.645, 8.658, 22.658], [4.572, 4.572, 19.16], [4.64, 7.181, 18.742], [6.387, 0.564, 19.382], [2.876, 7.243, 20.7], [8.106, 1.622, 19.06], [9.86, 4.542, 20.962], [8.145, 7.406, 24.241], [8.18, 4.114, 15.521], [9.889, 3.446, 24.619], [9.919, 0.621, 19.279], [2.962, 0.572, 19.317], [1.14, 7.407, 24.242], [6.387, 4.518, 21.001], [9.89, 6.254, 24.67], [9.894, 10.068, 23.143], [9.893, 1.003, 24.671], [1.141, 5.934, 22.854], [4.67, 8.318, 20.602], [9.911, 3.028, 17.626], [1.228, 1.635, 19.058], [9.773, 5.664, 19.143], [2.893, 3.448, 24.621], [1.143, 2.153, 24.248], [4.137, 4.479, 14.964], [3.214, 9.638, 17.323], [9.985, 7.211, 20.581], [2.944, 2.767, 16.961], [9.826, 3.63, 16.021], [6.218, 10.419, 17.214], [1.575, 8.565, 17.273], [1.03, 4.305, 15.383], [9.59, 5.697, 16.952], [4.793, 9.669, 19.17], [4.277, 7.694, 15.625], [6.191, 5.495, 17.228], [2.915, 2.02, 20.81], [8.051, 9.74, 16.772], [4.126, 6.053, 12.775], [7.733, 6.056, 16.21], [5.038, 8.645, 17.229], [8.178, 9.617, 18.92], [7.059, 8.002, 16.646], [2.746, 4.218, 16.082], [1.784, 0.94, 14.642], [1.118, 9.664, 18.962], [0.022, 0.182, 15.242], [2.852, 5.597, 17.168], [9.859, 0.173, 17.203], [5.021, 6.257, 14.512]]}, "structure_after_r2SCAN": {"cell_angstrom": [10.5, 10.5, 30.0], "elements": "O Si Si O O Si Si O O Si O O Si O O O O O Si O O O O O O O O O Si O O Si O O O Si Si O O O Si O O O Si O O Si O O Si Si Si O Si O O O O Si O O Si Si Si O Si Si O O O O Hf Hf O Hf Hf O O O Hf Hf O O O O O O O O O O Hf O O O Hf Hf Hf O O O O O O Hf O Hf O O O O O O O O O Hf Hf Hf O O O Hf O O O Hf O O Hf Hf Hf O O Hf O O Hf O O Hf O Hf O O O O W O Sn O O O O O O Sn O Sn Sn O O W O O Sn O O Sn", "tags": "10001011111010010011000010101010111011110000100001011100011010100010011012111211221212221212222112122111222112121122222121111112121121222211112211111111111111111111111111", "positions_angstrom": [[10.268, 0.062, 10.102], [2.773, 7.508, 6.211], [5.548, 6.995, 7.015], [3.584, 1.217, 7.956], [2.563, 2.012, 10.148], [3.217, 6.475, 8.721], [10.398, 4.973, 10.706], [2.651, 2.744, 12.597], [4.085, 10.303, 10.128], [4.458, 10.016, 11.686], [8.258, 2.534, 9.322], [2.497, 7.604, 7.81], [2.171, 1.236, 13.059], [8.548, 8.969, 6.053], [0.393, 4.509, 6.789], [10.391, 8.919, 12.242], [6.854, 7.806, 7.527], [10.115, 5.268, 9.152], [3.855, 1.263, 9.508], [4.524, 8.43, 11.843], [9.142, 8.653, 8.623], [6.147, 5.694, 6.253], [2.276, 0.732, 5.823], [8.913, 0.657, 7.59], [1.326, 4.254, 10.91], [10.33, 0.14, 5.446], [0.69, 0.92, 12.41], [8.212, 4.478, 7.497], [10.121, 10.419, 11.721], [4.796, 1.503, 5.673], [9.188, 4.066, 11.274], [2.027, 4.667, 6.743], [3.164, 6.691, 10.3], [8.619, 0.175, 12.197], [5.19, 2.114, 9.877], [0.05, 9.358, 9.043], [5.317, 3.729, 9.704], [3.3, 0.182, 12.581], [5.912, 0.068, 12.118], [2.063, 7.611, 12.335], [6.69, 4.342, 6.954], [7.545, 0.778, 5.329], [4.416, 7.71, 6.058], [2.776, 3.269, 6.333], [7.264, 0.657, 11.491], [5.593, 3.934, 8.096], [2.401, 5.958, 5.775], [9.656, 5.201, 7.605], [9.346, 6.672, 6.994], [7.301, 2.254, 11.739], [8.824, 0.057, 6.058], [2.64, 3.35, 11.068], [0.701, 7.759, 11.485], [0.879, 8.262, 9.937], [1.202, 10.078, 6.151], [2.55, 5.073, 8.231], [4.798, 6.534, 8.375], [10.399, 6.363, 11.514], [3.959, 4.178, 10.511], [6.364, 1.635, 6.086], [6.639, 4.342, 10.413], [6.475, 1.238, 7.669], [7.882, 3.332, 10.702], [3.366, 1.736, 6.44], [7.773, 1.135, 8.652], [0.888, 9.844, 7.741], [3.524, 7.168, 11.807], [8.456, 7.984, 7.319], [6.737, 3.186, 5.841], [10.101, 2.245, 15.012], [7.362, 0.211, 9.913], [1.851, 8.677, 5.557], [4.89, 3.194, 20.552], [4.891, 2.18, 24.224], [8.881, 10.083, 14.918], [8.372, 3.172, 20.539], [1.373, 8.434, 20.542], [3.14, 1.031, 24.648], [6.612, 2.058, 20.838], [8.363, 6.997, 18.953], [3.138, 10.097, 23.121], [6.643, 10.096, 23.119], [1.407, 4.685, 19.088], [4.89, 3.432, 22.642], [7.105, 6.416, 14.336], [6.643, 8.723, 24.589], [10.141, 8.722, 24.6], [8.402, 8.684, 22.638], [1.532, 7.208, 18.605], [3.138, 6.284, 24.65], [6.737, 9.819, 20.98], [4.891, 0.708, 22.833], [10.138, 4.842, 23.125], [8.39, 5.96, 22.83], [6.642, 1.031, 24.647], [3.104, 9.858, 20.921], [8.399, 8.363, 20.471], [4.89, 7.43, 24.221], [3.144, 5.788, 19.278], [1.382, 8.684, 22.638], [8.393, 3.434, 22.64], [10.152, 9.821, 20.915], [6.589, 7.281, 20.683], [4.898, 1.752, 19.017], [1.39, 0.711, 22.832], [3.137, 4.843, 23.128], [4.889, 5.958, 22.834], [1.391, 3.209, 20.516], [8.329, 4.517, 19.046], [6.642, 3.472, 24.595], [10.156, 2.087, 20.759], [8.393, 0.711, 22.829], [0.862, 8.887, 15.623], [3.11, 4.583, 20.997], [1.389, 3.433, 22.645], [3.136, 8.723, 24.589], [6.64, 6.282, 24.648], [8.393, 2.178, 24.223], [6.64, 4.844, 23.124], [6.631, 5.761, 19.18], [4.892, 8.683, 22.638], [4.825, 4.641, 19.138], [4.872, 7.261, 18.695], [6.62, 0.635, 19.372], [3.123, 7.292, 20.678], [8.346, 1.692, 19.048], [10.102, 4.586, 20.926], [8.392, 7.43, 24.22], [8.467, 4.309, 15.359], [10.136, 3.47, 24.599], [10.158, 0.683, 19.277], [3.197, 0.652, 19.302], [1.387, 7.431, 24.222], [6.634, 4.564, 20.97], [10.137, 6.278, 24.65], [10.141, 10.092, 23.123], [10.14, 1.027, 24.65], [1.388, 5.959, 22.834], [4.91, 8.38, 20.58], [10.137, 3.203, 17.564], [1.457, 1.715, 19.024], [10.012, 5.72, 19.103], [3.14, 3.473, 24.6], [1.39, 2.177, 24.227], [4.393, 4.534, 14.934], [3.436, 9.721, 17.286], [10.242, 7.257, 20.543], [3.195, 2.811, 16.924], [10.073, 3.77, 15.944], [6.426, 10.499, 17.193], [1.81, 8.633, 17.256], [1.297, 4.418, 15.341], [9.812, 5.821, 16.909], [5.022, 9.742, 19.146], [4.483, 7.784, 15.609], [6.451, 5.552, 17.186], [3.151, 2.066, 20.791], [8.258, 9.838, 16.775], [4.218, 6.101, 12.78], [7.952, 6.172, 16.146], [5.254, 8.727, 17.217], [8.411, 9.678, 18.896], [7.291, 8.095, 16.633], [3.006, 4.269, 16.06], [1.942, 1.034, 14.643], [1.335, 9.725, 18.932], [0.198, 0.286, 15.257], [3.118, 5.643, 17.151], [10.044, 0.32, 17.193], [5.191, 6.353, 14.478]]}, "run_times": ["melt and quench of 2 cells with the learned potential PET-MAD, 64 runs (170 atoms): 2,104 to 5,144 s each on 4 vCPUs (AMD EPYC, Intel Xeon).", "r²SCAN relaxation, 128 runs (170 atoms): 124 to 938 s each on 16 vCPUs (AMD EPYC, Intel Xeon).", "HSE06 single point, 3 runs (170 atoms): 432 to 1,078 s each on 16 vCPUs (AMD EPYC, Intel Xeon)."]}